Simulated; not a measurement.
{"formula": "KFe(SO5)(SO4)", "space_group": "P2_1/m", "property": "effective masses", "method": {"name": "r²SCAN+U without spin–orbit coupling or phonons, as the bare bands' conductivity masses, averaged over each edge's carriers at 300 K", "program": "The DFT code and BoltzTraP2 26.3.1"}, "notes": ["A carrier's mass is the harmonic mean over directions.", "The distance to the next band is the least at one k-point, among the states within 0.1 eV of the edge.", "The moments are held in their order, which a real crystal may have lost at 300 K. Another order, even of nearly the same energy, can halve or double a heavy mass.", "Values are capped at 50 mₑ. A heavier mass is only rough, and the interpolation's noise can make it far too light.", "These masses can depend strongly on the U, and with the same U two codes differed by a quarter in one of our tests. Real carriers in such a crystal may hop as small polarons, which are left out.", "The remaining notes are on the crystal's structure and ground state.", "In our tests on oxides, the gap in r²SCAN with a U missed measured ones by 0.5 eV on average, and was about as often too wide as too narrow.", "r²SCAN+U can choose the wrong magnetic order, or give one to a crystal that really has none."], "caution": "Some of these results are doubtful; see the notes after them.", "structure": {"cell": {"a": 8.109, "b": 5.194, "c": 8.725, "beta": 91.18}, "sites": [["K", "2e", 0.0307, 0.25, 0.227], ["Fe", "2e", 0.5041, 0.25, 0.2428], ["S", "2e", 0.2357, 0.25, 0.6503], ["S", "2e", 0.6929, 0.25, 0.9021], ["O", "2e", 0.0583, 0.25, 0.641], ["O", "2e", 0.2793, 0.25, 0.4721], ["O", "2e", 0.4549, 0.25, 0.4552], ["O", "2e", 0.5672, 0.25, 0.0213], ["O", "2e", 0.8608, 0.25, 0.9625], ["O", "4f", 0.3043, 0.0168, 0.7198], ["O", "4f", 0.3323, 0.5183, 0.1969]], "relaxed_in": "r²SCAN+U (U = 2.5 eV on Fe)", "starting_structure": "a calculated one from the Alexandria database"}, "values": {"electron_mass_mₑ": 20, "electron_masses_by_direction_mₑ": {"along c": 6.8, "along b": "over 50", "along a": "over 50"}, "electron_density_of_states_mass_mₑ": 14, "effective_density_of_conduction_states_at_300_K_per_cm3": 1.3e+21, "distance_to_the_next_conduction_band_of_its_spin_eV": 0.0, "hole_mass_mₑ": 9.3, "hole_masses_by_direction_mₑ": {"along b": 3.2, "at 18° from [10−1]": "over 50", "at 22° from [101]": "over 50"}, "hole_density_of_states_mass_mₑ": 9.5, "effective_density_of_valence_states_at_300_K_per_cm3": 7.3e+20, "distance_to_the_next_valence_band_of_its_spin_eV": 0.14}, "ground_state": {"method": "r²SCAN+U", "program": "dft", "energy_above_hull_meV_per_atom": 124, "magnetic_order": "antiferromagnetic"}, "notes_on_the_results": {"notes": ["Electrons: 6.79 mₑ along c, over 3700 along b and over 3700 along a, with a harmonic mean of 20.3. Their density-of-states mass, with all bands and valleys, is 13.9 mₑ. At the edge's own wavevector, the next band of its spin lies 0.14 eV higher. Among the states within 0.1 eV of the edge, that vertical distance falls to zero.", "Holes: 3.25 mₑ along b, 140 at 18° from [10−1] and 150 at 22° from [101], with a harmonic mean of 9.34. Their density-of-states mass, with all bands and valleys, is 9.47 mₑ. At the edge's own wavevector, the next band of its spin lies 0.52 eV lower. Among the states within 0.1 eV of the edge, that vertical distance falls to about 0.14 eV.", "The gap of these bands, 1.65 eV, is well under HSE06's, 2.77, but HSE06 can overstate the gaps of such compounds, so either may be the nearer.", "The magnetic cell is twice as large as the crystal's primitive cell. That folds the bands, so the next band can be the same one, brought from another wavevector."], "on_the_method": {"known_error": "We have no test on magnets or on bands as narrow as its electrons' and holes', whose masses depend strongly on the functional and the U, and whose real carriers often hop as small polarons."}}, "run_times": {"this_property": ["r²SCAN+U single point with band energies, 5 runs (52 atoms, 60 k-points, spin-polarised): from 73 s (bands at 37 k-points) to 6.9 min (bands at 287 k-points) on 16 vCPUs, summing to 20 min.", "BoltzTraP2, band interpolation and Boltzmann transport (52 atoms, 16 bands, 379 irreducible k-points): 4 s on 4 vCPUs (Intel Xeon).", "Together these used 5.4 vCPU-hours."]}}